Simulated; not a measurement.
{"formula": "Pd2In3", "space_group": "P-3m1", "property": "relaxed structure and ground state", "method": {"name": "PBEsol", "program": "VASP 6.6.1", "in_general": "The crystal is relaxed with density functional theory in VASP, a plane-wave PAW code, using PBEsol, a GGA functional, with spin. DFT starts from a learned potential's guess (PET-MAD or PET-OMat) where that lies near the starting structure, and from the starting structure too where the guess goes far. A few collinear magnetic orders are tried wherever a moment survives, and the relaxation keeps the starting symmetry unless such an order lowers it. All this is at 0 K, for perfectly ordered crystals, without zero-point energy, spin–orbit coupling, a Hubbard U or long-range dispersion forces. VASP gives the energies, forces and stresses, and our own optimiser moves the atoms and the cell, with the stress corrected for the finite cutoff."}, "structure": {"cell": {"a": 4.522, "c": 5.531}, "sites": [["Pd", "2d", "1/3", "2/3", 0.148], ["In", "1a", 0, 0, 0], ["In", "2d", "1/3", "2/3", 0.6433]], "relaxed_in": "PBEsol", "starting_structure": "a calculated one from the Materials Project", "before_relaxation": {"space_group": "P-3m1", "cell": {"a": 4.561, "c": 5.564}, "sites": [["Pd", "2d", "1/3", "2/3", 0.15], ["In", "1a", 0, 0, 0], ["In", "2d", "1/3", "2/3", 0.6449]]}}, "values": {"volume_Å3_per_atom": 19.59, "density_g_per_cm3": 9.45, "formation_energy_eV_per_atom": -0.506, "band_gap_eV": 0.0, "magnetic_order": "none"}, "notes_on_the_results": {"notes": ["Relaxed Pd₂In₃: space group P-3m1, 5 atoms in the primitive cell, 19.59 Å³ per atom, 9.45 g/cm³", "Neighbours: Pd has 8 In (4 at 2.74, 1 at 2.79 and 3 at 2.85 Å) and 3 Pd at 3.08 Å. In1 has 6 Pd at 2.74 Å and 6 In at 3.27 Å. In2 has 5 Pd (1 at 2.74, 1 at 2.79 and 3 at 2.85 Å) and 6 In (3 at 3.05 and 3 at 3.27 Å).", "Formation energy: −0.506 eV per atom, from fcc Pd (space group Fm-3m, ferromagnetic in PBEsol, unlike the real metal) and tetragonal In (space group I4/mmm).", "Magnetism: no moments. No lower state came from starting with parallel spins.", "Band gap (PBEsol): none, so it is a metal. The density of states at the Fermi level, averaged over about 0.1 eV, is 0.29 per eV per atom."]}, "run_times": {"this_calculation": ["VASP, PBEsol single point, 4 runs (5 atoms): from 22 s (4×4×4 k-mesh, spin-polarised, light settings) to 52 s (525 k-points) on 16 vCPUs, summing to 2.3 min.", "The learned potential PET-OMat, finite-difference Hessian to precondition DFT's relaxation, 2 runs (5 atoms): 9 to 11 s each on 4 vCPUs (AMD EPYC).", "VASP, PBEsol relaxation, 2 runs (5 atoms, 3 steps): 66 s (243 k-points) and 69 s (525 k-points) on 16 vCPUs.", "VASP, PBEsol single point with band energies (5 atoms, 525 k-points, bands at 131 k-points): 53 s on 16 vCPUs (Intel Xeon).", "Together these used 88 vCPU-minutes."]}}